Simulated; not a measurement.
{"formula": "K3Ta2AsS11", "space_group": "Cc", "property": "relaxed structure and ground state", "method": {"name": "vdW-DF-cx", "program": "VASP 6.6.1", "in_general": "The crystal is relaxed with density functional theory in VASP, a plane-wave PAW code, using vdW-DF-cx, a nonlocal van der Waals functional, with spin. DFT starts from a learned potential's guess (PET-MAD or PET-OMat) where that lies near the starting structure, and from the starting structure too where the guess goes far. A few collinear magnetic orders are tried wherever a moment survives, and the relaxation keeps the starting symmetry unless such an order lowers it. All this is at 0 K, for perfectly ordered crystals, without zero-point energy, spin–orbit coupling or a Hubbard U. VASP gives the energies, forces and stresses, and our own optimiser moves the atoms and the cell, with the stress corrected for the finite cutoff."}, "values": {"volume_Å3_per_atom": 24.15, "density_g_per_cm3": 3.67, "formation_energy_eV_per_atom": -0.895, "band_gap_eV": 1.76, "least_direct_gap_eV": 1.83, "magnetic_order": "none"}, "structure": {"cell": {"a": 14.274, "b": 12.407, "c": 9.409, "beta": 99.78}, "sites": [["K", "4a", 0, 0.0675, 0], ["K", "4a", 0.1202, 0.4175, 0.7557], ["K", "4a", 0.2447, 0.0756, 0.6631], ["Ta", "4a", 0.201, 0.2296, 0.276], ["Ta", "4a", 0.386, 0.2932, 0.0886], ["As", "4a", 0.4648, 0.1548, 0.8198], ["S", "4a", 0.0369, 0.1681, 0.6791], ["S", "4a", 0.0948, 0.3086, 0.0698], ["S", "4a", 0.1188, 0.347, 0.4296], ["S", "4a", 0.1307, 0.0777, 0.3307], ["S", "4a", 0.2034, 0.2075, 0.0155], ["S", "4a", 0.2995, 0.4634, 0.0354], ["S", "4a", 0.3075, 0.4081, 0.2465], ["S", "4a", 0.3354, 0.248, 0.4782], ["S", "4a", 0.3686, 0.162, 0.3005], ["S", "4a", 0.3987, 0.3191, 0.8309], ["S", "4a", 0.3975, 0.0982, 0.0138]], "relaxed_in": "vdW-DF-cx", "starting_structure": "a measured one from the Crystallography Open Database", "before_relaxation": {"space_group": "Cc", "cell": {"a": 14.257, "b": 12.415, "c": 9.451, "beta": 100.12}, "sites": [["K", "4a", 0, 0.0671, 0], ["K", "4a", 0.1236, 0.4172, 0.7559], ["K", "4a", 0.2477, 0.0752, 0.6657], ["Ta", "4a", 0.2015, 0.2287, 0.2781], ["Ta", "4a", 0.3895, 0.2894, 0.094], ["As", "4a", 0.4659, 0.1484, 0.8279], ["S", "4a", 0.0386, 0.1686, 0.6828], ["S", "4a", 0.0967, 0.3052, 0.0686], ["S", "4a", 0.1202, 0.3489, 0.4289], ["S", "4a", 0.1321, 0.0787, 0.3321], ["S", "4a", 0.2045, 0.2043, 0.0201], ["S", "4a", 0.3028, 0.4581, 0.035], ["S", "4a", 0.3089, 0.4073, 0.2439], ["S", "4a", 0.336, 0.2475, 0.4804], ["S", "4a", 0.3691, 0.1612, 0.3073], ["S", "4a", 0.3999, 0.3108, 0.8359], ["S", "4a", 0.4057, 0.0947, 0.0237]]}}, "measured": ["Measured at 100 K: a = 14.257 Å, b = 12.415 Å, c = 9.451 Å and β = 100.12° (Bera et al., Journal of the American Chemical Society, 2008; COD 4101693). The relaxed volume is 0.3% smaller. In the measured cell, the relaxed fractional coordinates put every atom within 0.11 Å of its measured place."], "notes_on_the_results": {"notes": ["Relaxed K₃Ta₂AsS₁₁: space group Cc, 34 atoms in the primitive cell, 24.15 Å³ per atom, 3.67 g/cm³", "Neighbours: K1 has 11 S at 3.21 to 3.91 Å and 1 Ta at 3.92 Å [1 more S at 4.14 Å]. K2 has 11 S at 3.19 to 3.85 Å and 1 As at 3.80 Å [1 more S at 4.10 Å]. K3 has 10 S at 3.10 to 3.91 Å and 1 As at 3.38 Å [2 more S at 4.24 to 4.25 Å]. Ta1 has 7 S at 2.24 to 2.73 Å [distorted TaS₇ pentagonal bipyramid]. Ta2 has 7 S at 2.23 to 2.79 Å [distorted TaS₇ pentagonal bipyramid]. As has 3 S (1 at 2.26, 1 at 2.27 and 1 at 2.31 Å) and 2 K at 3.38 and 3.80 Å. S1 and S4 have 1 Ta at 2.23 to 2.24 Å and 4 K at 3.10 to 3.39 Å. S2 has 1 S at 2.12 Å, 1 Ta at 2.45 Å (S–S–Ta 65°) and 3 K (1 at 3.30, 1 at 3.33 and 1 at 3.81 Å). S3 has 1 As at 2.27 Å, 1 Ta at 2.48 Å (As–S–Ta 104°) and 2 K at 3.19 and 3.35 Å. S5 has 1 S at 2.12 Å, 2 Ta at 2.47 and 2.79 Å and 4 K at 3.36 to 3.83 Å. S6 and S8 have 1 S at 2.09 to 2.10 Å, 1 Ta at 2.45 to 2.47 Å (S–S–Ta 65 to 66°) and 2 K at 3.17 to 3.39 Å. S7 and S9 have 1 S at 2.09 to 2.10 Å, 2 Ta at 2.46 to 2.73 Å and 2 K at 3.33 to 3.82 Å. S10 and S11 have 1 As at 2.26 to 2.31 Å, 1 Ta at 2.48 to 2.53 Å (As–S–Ta 89 to 92°) and 3 K at 3.52 to 3.91 Å. The shortest Ta–Ta distance is 3.51 Å and K–K 3.99 Å.", "Formation energy: −0.895 eV per atom, from bcc K (space group Im-3m), bcc Ta (space group Im-3m), grey As (space group R-3m) and orthorhombic S₈ (space group Fddd).", "Magnetism: no moments survive from a start with parallel spins.", "Band gap (vdW-DF-cx): 1.76 eV, indirect, from a point near k = (0, 0.6, 0) to a point near k = (0.84, 0, −0.58). The least direct gap is 1.83 eV, at a point near k = (0.7, 0.03, 0.38). Here k is in the reciprocal axes of the conventional cell."]}, "run_times": {"this_calculation": ["The learned potential PET-MAD, first guess at the structure, which DFT may not use (34 atoms): 16 s on 4 vCPUs (AMD EPYC).", "VASP, vdW-DF-cx single point, 2 runs (34 atoms): 3.3 min (9 k-points, spin-polarised, light settings) and 5.0 min (30 k-points) on 32 vCPUs.", "The learned potential PET-OMat, finite-difference Hessian to precondition DFT's relaxation (34 atoms): 21 s on 4 vCPUs (AMD EPYC).", "VASP, vdW-DF-cx relaxation (34 atoms, 9 k-points, 5 steps): 14 min on 32 vCPUs (Intel Xeon).", "VASP, vdW-DF-cx single point with band energies (34 atoms, 12 k-points, bands at 162 k-points): 26 min on 32 vCPUs (Intel Xeon).", "Together these used 26 vCPU-hours."]}}